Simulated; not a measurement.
{"material": "Cu(001) on NbSi₂(11−21) (C40 structure)", "family": "metal films on silicides and a germanide", "design": {"metal": "Cu(001)", "substrate": "NbSi2(11-21)"}, "interface": "Cu(001) on NbSi₂(11−21) (C40 structure)", "metal_structure": "fcc", "model": "A clean film on a clean face, at 0 K. It is strained to a common cell with at least six of its atoms to a layer, and never to a smaller one or a multiple of that, even where the two lattices match, so it usually meets the face at many different sites. The work of adhesion is the work to part them, or twice the metal's surface energy if that is less. The contact angle follows from it by the Young–Dupré equation.", "method": "r²SCAN+rVV10 with PAW at 450 eV, in the DFT code. The learned potential PET-MAD searched for the face's reconstruction and the film's placing, and DFT relaxed the lowest that it found, with the ceramic's lower half held and the film's outer layers rigid. There is no dipole correction. Each material's crystal and surface energy, and an insulator's band edges, were calculated once beforehand, and aren't among this design's timed runs.", "check_against_measurements": {"summary": "No measurement of wetting was found for these crystals, so the values are unchecked. On insulating oxides and halides, the same method's changes were 0.73 J/m² off, against 0.84 for predicting none.", "properties": {}}, "known_limit": "The work to part is the strained film's, while the metal's surface energy is the unstrained one. The contact angle, the cap on the work of adhesion and any interface energy therefore mix the two, and may be biased where the strain changes the film's area by over 5%, as it does in this cell. The size of that bias wasn't calculated.", "work_of_adhesion_J_per_m2": 3.12, "work_to_part_J_per_m2": 3.12, "work_to_part_before_sides_relax_J_per_m2": 3.44, "work_to_part_by_PET_MAD_J_per_m2": 2.75, "given_back_as_sides_relax_J_per_m2": {"film": 0.23, "ceramic": 0.09}, "contact_angle_degrees": 57, "metal_surface_energy_J_per_m2": 2.02, "ceramic_surface_energy_mean_of_both_faces_J_per_m2": 2.28, "first_layer_above_highest_ceramic_atom_angstrom": 1.72, "first_layer_to_nearest_ceramic_atom": {"Cu–Si": {"least_angstrom": 2.25, "mean_angstrom": 2.46, "film_atoms": 17, "film_atoms_near_the_least": 16, "near_means_within_angstrom": 0.35}, "Cu–Nb": {"least_angstrom": 2.45, "mean_angstrom": 2.88, "film_atoms": 17, "film_atoms_near_the_least": 6, "near_means_within_angstrom": 0.35}}, "in_the_top_angstrom_of_a_cell_of_the_bare_face": "6 Si and 3 Nb", "area_angstrom2": 116.0, "film_principal_strains": [0.0624, 0.0131], "angle_as_laid_between_film_shortest_in_plane_bond_and_face_shortest_repeat_degrees": 9.0, "k_mesh": [3, 2, 1], "crystals": ["NbSi₂ is indexed in P6222, with a = 4.783 Å, c = 6.579 Å, as DFT relaxed it. It started from the Crystallography Open Database's entry 1532204, which PET-MAD relaxed first."], "structure_relaxed_by_PET_MAD": {"cell_angstrom": [[8.134, 0.0, 0.0], [-0.305, 14.26, 0.0], [0.0, 0.0, 25.508]], "elements": ["Si", "Si", "Nb", "Nb", "Si", "Si", "Si", "Si", "Si", "Si", "Nb", "Nb", "Si", "Si", "Nb", "Nb", "Si", "Si", "Si", "Si", "Nb", "Nb", "Si", "Si", "Si", "Si", "Si", "Si", "Nb", "Nb", "Si", "Si", "Nb", "Nb", "Si", "Si", "Si", "Si", "Nb", "Nb", "Si", "Si", "Si", "Si", "Si", "Si", "Nb", "Nb", "Si", "Si", "Nb", "Nb", "Si", "Si", "Si", "Si", "Nb", "Nb", "Si", "Si", "Nb", "Nb", "Si", "Si", "Si", "Si", "Si", "Si", "Nb", "Nb", "Si", "Si", "Cu", "Cu", "Cu", "Cu", "Cu", "Cu", "Cu", "Cu", "Cu", "Cu", "Cu", "Cu", "Cu", "Cu", "Cu", "Cu", "Cu", "Cu", "Cu", "Cu", "Cu", "Cu", "Cu", "Cu", "Cu", "Cu", "Cu", "Cu", "Cu", "Cu", "Cu", "Cu", "Cu", "Cu", "Cu", "Cu", "Cu", "Cu", "Cu", "Cu", "Cu", "Cu", "Cu", "Cu", "Cu", "Cu", "Cu", "Cu", "Cu", "Cu", "Cu", "Cu", "Cu", "Cu", "Cu", "Cu", "Cu", "Cu", "Cu", "Cu", "Cu", "Cu", "Cu", "Cu", "Cu", "Cu", "Cu", "Cu"], "positions_angstrom": [[1.046, 4.636, 5.5], [4.961, 11.766, 5.5], [7.816, 7.033, 5.618], [3.596, 14.163, 5.618], [2.636, 2.264, 5.646], [6.551, 9.394, 5.646], [4.183, 4.312, 5.845], [-0.036, 11.442, 5.845], [5.725, 1.698, 5.892], [1.506, 8.829, 5.892], [2.772, 6.521, 5.936], [6.687, 13.651, 5.936], [6.77, 4.823, 6.196], [2.55, 11.953, 6.196], [0.046, 2.428, 6.349], [3.961, 9.558, 6.349], [1.386, 0.116, 6.238], [5.301, 7.246, 6.238], [3.864, 1.526, 7.702], [7.779, 8.656, 7.702], [2.472, 3.879, 7.78], [6.386, 11.01, 7.78], [1.094, 6.215, 7.817], [5.008, 13.345, 7.817], [7.091, 0.904, 8.132], [2.872, 8.034, 8.132], [4.212, 5.809, 8.062], [-0.007, 12.939, 8.062], [5.675, 3.388, 8.029], [1.456, 10.518, 8.029], [1.406, 1.596, 8.445], [5.321, 8.727, 8.445], [6.728, 6.388, 8.499], [2.508, 13.518, 8.499], [-0.0, 4.05, 8.552], [3.915, 11.18, 8.552], [2.487, 5.505, 9.963], [6.365, 12.626, 9.96], [5.3, 0.735, 10.006], [1.062, 7.855, 10.043], [3.985, 3.094, 10.05], [7.846, 10.222, 10.067], [5.733, 4.914, 10.356], [1.424, 12.055, 10.348], [7.058, 2.652, 10.378], [2.787, 9.804, 10.388], [0.318, 0.217, 10.398], [4.225, 7.358, 10.441], [0.033, 5.554, 10.671], [3.895, 12.707, 10.673], [1.447, 3.234, 10.702], [5.306, 10.372, 10.767], [2.821, 0.925, 10.754], [6.702, 8.05, 10.855], [5.321, 2.362, 12.209], [1.014, 9.486, 12.241], [3.988, 4.684, 12.223], [7.78, 11.838, 12.266], [2.565, 7.004, 12.476], [6.398, 14.202, 12.273], [7.146, 4.178, 12.596], [2.718, 11.385, 12.572], [0.391, 1.81, 12.626], [4.093, 9.051, 12.674], [5.676, 6.519, 12.634], [1.412, 13.769, 12.545], [2.911, 2.405, 12.856], [6.665, 9.488, 13.071], [4.19, 0.075, 12.878], [0.012, 7.096, 12.868], [1.537, 4.822, 12.868], [5.242, 12.07, 12.875], [10.598, 23.858, 14.64], [11.574, 26.514, 14.83], [12.533, 14.803, 15.222], [9.851, 15.375, 14.549], [10.812, 18.186, 14.722], [11.853, 20.646, 14.603], [12.919, 23.039, 14.787], [14.039, 25.504, 14.804], [14.545, 28.068, 14.618], [13.233, 17.322, 14.584], [14.197, 19.885, 14.758], [15.229, 22.365, 15.05], [16.382, 24.636, 14.552], [8.915, 27.106, 14.642], [15.644, 16.487, 14.743], [8.39, 19.007, 14.892], [9.538, 21.532, 14.852], [8.836, 23.187, 16.527], [9.736, 25.578, 16.416], [10.446, 28.104, 16.467], [8.39, 14.694, 16.425], [9.262, 17.212, 16.452], [10.233, 19.787, 16.511], [11.204, 22.28, 16.509], [12.118, 24.772, 16.488], [13.078, 27.264, 16.563], [11.658, 16.549, 16.492], [12.587, 18.953, 16.444], [13.523, 21.414, 16.567], [14.506, 24.001, 16.619], [15.488, 26.481, 16.491], [14.23, 15.649, 16.552], [14.951, 18.106, 16.486], [15.959, 20.63, 16.558], [10.406, 23.972, 18.228], [11.309, 26.488, 18.228], [12.517, 14.744, 18.228], [10.106, 15.583, 18.228], [11.01, 18.1, 18.228], [11.913, 20.616, 18.228], [12.816, 23.133, 18.228], [13.719, 25.649, 18.228], [14.623, 28.166, 18.228], [13.42, 17.261, 18.228], [14.323, 19.777, 18.228], [15.226, 22.294, 18.228], [16.13, 24.81, 18.228], [8.899, 27.327, 18.228], [15.83, 16.422, 18.228], [8.599, 18.938, 18.228], [9.503, 21.455, 18.228], [8.749, 23.133, 20.008], [9.652, 25.649, 20.008], [10.555, 28.166, 20.008], [8.45, 14.744, 20.008], [9.353, 17.261, 20.008], [10.256, 19.777, 20.008], [11.159, 22.294, 20.008], [12.063, 24.81, 20.008], [12.966, 27.327, 20.008], [11.763, 16.422, 20.008], [12.666, 18.938, 20.008], [13.57, 21.455, 20.008], [14.473, 23.972, 20.008], [15.376, 26.488, 20.008], [14.174, 15.583, 20.008], [15.077, 18.1, 20.008], [15.98, 20.616, 20.008]]}, "structure_relaxed_by_DFT": {"cell_angstrom": [[8.134, 0.0, 0.0], [-0.305, 14.26, 0.0], [0.0, 0.0, 25.508]], "elements": ["Si", "Si", "Nb", "Nb", "Si", "Si", "Si", "Si", "Si", "Si", "Nb", "Nb", "Si", "Si", "Nb", "Nb", "Si", "Si", "Si", "Si", "Nb", "Nb", "Si", "Si", "Si", "Si", "Si", "Si", "Nb", "Nb", "Si", "Si", "Nb", "Nb", "Si", "Si", "Si", "Si", "Nb", "Nb", "Si", "Si", "Si", "Si", "Si", "Si", "Nb", "Nb", "Si", "Si", "Nb", "Nb", "Si", "Si", "Si", "Si", "Nb", "Nb", "Si", "Si", "Nb", "Nb", "Si", "Si", "Si", "Si", "Si", "Si", "Nb", "Nb", "Si", "Si", "Cu", "Cu", "Cu", "Cu", "Cu", "Cu", "Cu", "Cu", "Cu", "Cu", "Cu", "Cu", "Cu", "Cu", "Cu", "Cu", "Cu", "Cu", "Cu", "Cu", "Cu", "Cu", "Cu", "Cu", "Cu", "Cu", "Cu", "Cu", "Cu", "Cu", "Cu", "Cu", "Cu", "Cu", "Cu", "Cu", "Cu", "Cu", "Cu", "Cu", "Cu", "Cu", "Cu", "Cu", "Cu", "Cu", "Cu", "Cu", "Cu", "Cu", "Cu", "Cu", "Cu", "Cu", "Cu", "Cu", "Cu", "Cu", "Cu", "Cu", "Cu", "Cu", "Cu", "Cu", "Cu", "Cu", "Cu", "Cu"], "positions_angstrom": [[1.046, 4.636, 5.5], [4.961, 11.766, 5.5], [7.816, 7.033, 5.618], [3.596, 14.163, 5.618], [2.636, 2.264, 5.646], [6.551, 9.394, 5.646], [4.183, 4.312, 5.845], [-0.036, 11.442, 5.845], [5.725, 1.698, 5.892], [1.506, 8.829, 5.892], [2.772, 6.521, 5.936], [6.687, 13.651, 5.936], [6.77, 4.823, 6.196], [2.55, 11.953, 6.196], [0.046, 2.428, 6.349], [3.961, 9.558, 6.349], [1.386, 0.116, 6.238], [5.301, 7.246, 6.238], [3.864, 1.526, 7.702], [7.779, 8.656, 7.702], [2.472, 3.879, 7.78], [6.386, 11.01, 7.78], [1.094, 6.215, 7.817], [5.008, 13.345, 7.817], [7.091, 0.904, 8.132], [2.872, 8.034, 8.132], [4.212, 5.809, 8.062], [-0.007, 12.939, 8.062], [5.675, 3.388, 8.029], [1.456, 10.518, 8.029], [1.406, 1.596, 8.445], [5.321, 8.727, 8.445], [6.728, 6.388, 8.499], [2.508, 13.518, 8.499], [0.0, 4.05, 8.552], [3.915, 11.18, 8.552], [2.483, 5.5, 9.956], [6.358, 12.62, 9.973], [5.303, 0.728, 10.01], [1.078, 7.856, 10.048], [3.968, 3.108, 10.039], [7.837, 10.23, 10.062], [5.733, 4.904, 10.374], [1.429, 12.048, 10.359], [7.034, 2.654, 10.41], [2.779, 9.81, 10.404], [0.29, 0.219, 10.424], [4.209, 7.362, 10.466], [0.022, 5.557, 10.647], [3.893, 12.709, 10.642], [1.436, 3.234, 10.703], [5.31, 10.37, 10.762], [2.806, 0.911, 10.728], [6.701, 8.04, 10.832], [5.278, 2.374, 12.234], [0.994, 9.502, 12.252], [3.943, 4.704, 12.185], [7.754, 11.845, 12.22], [2.553, 7.025, 12.487], [6.384, 14.21, 12.322], [7.133, 4.199, 12.598], [2.747, 11.414, 12.576], [0.384, 1.812, 12.608], [4.109, 9.06, 12.648], [5.622, 6.563, 12.687], [1.387, 13.782, 12.543], [2.902, 2.394, 12.808], [6.704, 9.455, 13.01], [4.176, 0.07, 12.84], [0.011, 7.11, 12.858], [1.499, 4.841, 12.822], [5.249, 12.086, 12.863], [10.58, 23.799, 14.564], [11.596, 26.536, 14.823], [12.585, 14.8, 15.174], [9.897, 15.402, 14.565], [10.793, 18.161, 14.69], [11.85, 20.608, 14.588], [12.941, 22.971, 14.72], [14.026, 25.474, 14.761], [14.617, 28.069, 14.654], [13.25, 17.395, 14.586], [14.224, 19.917, 14.768], [15.25, 22.379, 15.042], [16.392, 24.656, 14.507], [8.946, 27.133, 14.626], [15.641, 16.484, 14.714], [8.402, 18.997, 14.869], [9.539, 21.492, 14.844], [8.851, 23.194, 16.474], [9.754, 25.571, 16.35], [10.484, 28.109, 16.425], [8.41, 14.696, 16.39], [9.264, 17.209, 16.418], [10.242, 19.768, 16.471], [11.217, 22.268, 16.455], [12.119, 24.734, 16.408], [13.1, 27.262, 16.522], [11.664, 16.53, 16.424], [12.59, 18.954, 16.408], [13.531, 21.426, 16.537], [14.506, 24.005, 16.563], [15.5, 26.455, 16.426], [14.244, 15.646, 16.515], [14.948, 18.105, 16.43], [15.965, 20.624, 16.507], [10.414, 23.965, 18.152], [11.317, 26.482, 18.152], [12.524, 14.738, 18.152], [10.114, 15.577, 18.152], [11.017, 18.093, 18.152], [11.921, 20.61, 18.152], [12.824, 23.126, 18.152], [13.727, 25.643, 18.152], [14.63, 28.159, 18.152], [13.428, 17.254, 18.152], [14.331, 19.771, 18.152], [15.234, 22.287, 18.152], [16.137, 24.804, 18.152], [8.906, 27.32, 18.152], [15.838, 16.416, 18.152], [8.607, 18.932, 18.152], [9.51, 21.449, 18.152], [8.757, 23.126, 19.932], [9.66, 25.643, 19.932], [10.563, 28.159, 19.932], [8.457, 14.738, 19.932], [9.361, 17.254, 19.932], [10.264, 19.771, 19.932], [11.167, 22.287, 19.932], [12.07, 24.804, 19.932], [12.974, 27.32, 19.932], [11.771, 16.416, 19.932], [12.674, 18.932, 19.932], [13.577, 21.448, 19.932], [14.481, 23.965, 19.932], [15.384, 26.482, 19.932], [14.181, 15.577, 19.932], [15.084, 18.093, 19.932], [15.988, 20.61, 19.932]]}, "run_times": ["search of a film's placings with PET-MAD (140 atoms): 102 s on 16 vCPUs (AMD EPYC).", "r²SCAN+rVV10 relaxation of a slab, 5 runs (68 to 140 atoms): 50 to 446 s each on 16 vCPUs (AMD EPYC, Intel Xeon)."]}